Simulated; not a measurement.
{"material": "amorphous Si₀.₉Sc₀.₁O₁.₉₅ on 4H-SiC", "family": "amorphous insulators on GaN and silicon carbide", "design": {"channel": "4H-SiC", "host": "Si", "guest": "Sc", "share": 0.1, "nitrogen": 0}, "what": "one cell of amorphous Si₀.₉Sc₀.₁O₁.₉₅", "formula": "Sc4O76Si35", "method": "Quenched from the melt with the learned potential PET-MAD, which also gave the vibrations, and relaxed with its cell in r²SCAN (our DFT code). The gap with vibrations is from one snapshot, so its difference from the gap at rest is noisy. A gap is at Γ. It passes over one filled level for every 20 anions, and up to as many empty ones that are spread over fewer than ten atoms. The optical permittivity is from r²SCAN in VASP.", "check_against_measurements": {"summary": "Barriers for holes were compared with 18 photoemission values from three groups, mostly of simple oxides on GaN. A change of insulator within one group's values was 0.63 eV off, against 1.03 eV for predicting no change, but among the metal oxides alone it was hardly better than predicting no change. Barriers for electrons failed the same check (1.6 eV off, no better than no change), and oxynitrides, the interface's own dipole and the other properties are unchecked.", "properties": {"barrier for holes": {"bar": "missed, with an error in a change of 0.63 eV, where 0.5 was allowed and predicting no change gives 1.03", "least_change_taken_as_resolved": "0.65 eV"}}, "failed": {"barrier for electrons": "an error in a change of 1.63 eV, against a bar of 0.50 and 1.60 for predicting no change"}}, "known_limit": "Against 12 measured cases on GaN and SiC, ten of this method's conduction edges were within about 0.8 eV, as often high as low. MgO's was about 3 eV too low, and that of an oxide of Al and Ti 1.5 eV too high. So a change in the barrier for electrons between insulators was no better than predicting none.", "caveats": ["By our own rule, a cell is partly crystallised if its cations' strongest Bragg peak is over half a perfect crystal's. Glassy ones have 0.15 to 0.4 of it, and some lie between.", "The hybrid's gaps of these glasses can miss those of real films by about 2 eV either way. Silica's is 9.9 eV against a measured 8.9 (Afanas'ev and Stesmans, 2000), and MgO's barriers on GaN are 2.3 eV for holes and 0.1 for electrons, against a measured 1.2 and 2.8 (Supardan and colleagues, 2019)."], "quench_ps": 13.8, "partly_crystallised": false, "density_g_cm3": 2.404, "optical_permittivity_zz": 2.285, "gap_ev": {"r2scan": 5.609, "hse06": 7.21, "dielectric_dependent_pbe0": 9.474, "dielectric_dependent_pbe0_with_vibrations": 9.824}, "cations": {"Sc": {"anions_around": 4.5, "median_bond_angstrom": 1.983}, "Si": {"anions_around": 4.0, "median_bond_angstrom": 1.616}}, "largest_force_left_ev_angstrom": 0.022, "structure_from_learned_potential": {"lattice_angstrom": [[11.846, 0.0, 0.0], [0.0, 11.846, 0.0], [0.0, 0.0, 11.846]], "sites_fractional": [["O", 0.7389, 0.3072, 0.6218], ["Si", 0.1882, 0.8182, 0.9236], ["Si", 0.4345, 0.1342, 0.7376], ["O", 0.184, 0.8701, 0.2462], ["O", 0.8961, 0.722, 0.883], ["O", 0.5234, 0.4237, 0.52], ["O", 0.5848, 0.831, 0.3427], ["Si", 0.7368, 0.4052, 0.2955], ["O", 0.244, 0.6597, 0.4247], ["O", 0.2943, 0.0321, 0.3602], ["O", 0.7866, 0.8838, 0.6483], ["O", 0.1215, 0.0961, 0.5439], ["O", 0.4102, 0.5429, 0.0733], ["O", 0.66, 0.699, 0.6659], ["O", 0.4222, 0.7649, 0.0501], ["Si", 0.4519, 0.3136, 0.5569], ["O", 0.1784, 0.2527, 0.9857], ["O", 0.9228, 0.9407, 0.9479], ["O", 0.0734, 0.6758, 0.7286], ["O", 0.9395, 0.0143, 0.7369], ["Si", 0.0951, 0.158, 0.2308], ["Si", 0.0104, 0.1153, 0.4725], ["Si", 0.5281, 0.501, 0.4058], ["O", 0.6405, 0.1752, 0.4693], ["Si", 0.9602, 0.6344, 0.7946], ["O", 0.6051, 0.4374, 0.3134], ["Si", 0.802, 0.9555, 0.0067], ["Si", 0.7379, 0.5892, 0.6776], ["Si", 0.0934, 0.4134, 0.2597], ["O", 0.8643, 0.629, 0.0824], ["O", 0.3237, 0.6717, 0.2244], ["O", 0.6949, 0.6354, 0.9469], ["O", 0.1403, 0.2838, 0.2643], ["O", 0.9231, 0.4313, 0.5753], ["O", 0.3515, 0.3755, 0.9484], ["Sc", 0.9357, 0.4503, 0.0031], ["O", 0.5054, 0.9512, 0.9755], ["O", 0.1873, 0.8665, 0.5122], ["O", 0.3705, 0.0692, 0.6423], ["Si", 0.6594, 0.8345, 0.6663], ["O", 0.7218, 0.3033, 0.2017], ["Si", 0.7944, 0.4037, 0.5426], ["O", 0.1281, 0.7615, 0.0316], ["O", 0.2853, 0.9094, 0.9596], ["Sc", 0.8034, 0.208, 0.065], ["O", 0.5998, 0.8695, 0.784], ["O", 0.1045, 0.8893, 0.8394], ["O", 0.5811, 0.6264, 0.4141], ["Si", 0.5909, 0.2535, 0.1562], ["Si", 0.5158, 0.8854, 0.4472], ["Si", 0.4551, 0.4273, 0.0186], ["Sc", 0.2589, 0.0159, 0.5194], ["O", 0.6973, 0.5028, 0.7753], ["O", 0.3989, 0.5062, 0.3619], ["O", 0.0301, 0.4322, 0.3803], ["Si", 0.2101, 0.6601, 0.7334], ["O", 0.3746, 0.9556, 0.1598], ["Si", 0.2923, 0.5813, 0.3254], ["Si", 0.8054, 0.7074, 0.9843], ["O", 0.0268, 0.1008, 0.3353], ["O", 0.2421, 0.5274, 0.7227], ["O", 0.5034, 0.0167, 0.4142], ["O", 0.7145, 0.0035, 0.912], ["O", 0.9795, 0.6772, 0.2592], ["O", 0.586, 0.881, 0.5626], ["Si", 0.6674, 0.1951, 0.6013], ["Si", 0.682, 0.5016, 0.9116], ["O", 0.0228, 0.4361, 0.1474], ["O", 0.7846, 0.3607, 0.4136], ["O", 0.1389, 0.3921, 0.5725], ["O", 0.0115, 0.1718, 0.1206], ["O", 0.9413, 0.2781, 0.9623], ["Si", 0.5886, 0.9743, 0.8708], ["O", 0.6387, 0.1931, 0.0467], ["Si", 0.5275, 0.1473, 0.3936], ["O", 0.5493, 0.6616, 0.1993], ["Si", 0.2257, 0.4021, 0.6756], ["O", 0.77, 0.4246, 0.9807], ["O", 0.7533, 0.7039, 0.2749], ["Si", 0.8446, 0.0075, 0.6395], ["O", 0.9028, 0.0402, 0.5198], ["O", 0.7277, 0.5206, 0.5595], ["O", 0.4315, 0.2307, 0.4505], ["O", 0.9783, 0.2468, 0.4908], ["O", 0.2489, 0.7181, 0.8503], ["Si", 0.3964, 0.8989, 0.0377], ["O", 0.1936, 0.0822, 0.1769], ["O", 0.1933, 0.3278, 0.7845], ["Si", 0.4297, 0.6613, 0.1343], ["O", 0.196, 0.5072, 0.2652], ["Si", 0.2629, 0.981, 0.2401], ["O", 0.3969, 0.8217, 0.4679], ["O", 0.5293, 0.2312, 0.6517], ["O", 0.357, 0.1931, 0.8327], ["O", 0.5452, 0.1807, 0.2631], ["O", 0.5557, 0.4557, 0.9327], ["Si", 0.6211, 0.7057, 0.307], ["Si", 0.2702, 0.2845, 0.8889], ["Si", 0.2749, 0.7668, 0.508], ["Si", 0.0233, 0.3737, 0.503], ["O", 0.0617, 0.0986, 0.9003], ["Sc", 0.1263, 0.732, 0.1923], ["O", 0.7344, 0.0931, 0.6589], ["O", 0.3443, 0.3494, 0.6273], ["O", 0.8183, 0.5019, 0.2501], ["O", 0.5401, 0.0801, 0.8005], ["O", 0.8111, 0.0494, 0.1025], ["O", 0.7656, 0.8262, 0.039], ["Si", 0.8591, 0.6316, 0.2228], ["Si", 0.0071, 0.9835, 0.8519], ["O", 0.4971, 0.3463, 0.1216], ["O", 0.8676, 0.6229, 0.6951], ["Si", 0.0517, 0.1998, 0.9897], ["O", 0.285, 0.7146, 0.6335], ["O", 0.9874, 0.5237, 0.8676]]}, "structure_after_r2scan": {"lattice_angstrom": [[11.725, -0.136, 0.189], [-0.136, 12.076, 0.038], [0.189, 0.038, 11.61]], "sites_fractional": [["O", 0.7318, 0.3111, 0.6229], ["Si", 0.1939, 0.8246, 0.9178], ["Si", 0.4343, 0.1342, 0.7444], ["O", 0.1752, 0.8724, 0.2623], ["O", 0.8955, 0.7276, 0.8734], ["O", 0.5267, 0.4183, 0.5151], ["O", 0.6072, 0.8346, 0.3532], ["Si", 0.7351, 0.4076, 0.2899], ["O", 0.2284, 0.6617, 0.4174], ["O", 0.2925, 0.0369, 0.3636], ["O", 0.7705, 0.8891, 0.6439], ["O", 0.1157, 0.0937, 0.5485], ["O", 0.4265, 0.5442, 0.0793], ["O", 0.6565, 0.6989, 0.6675], ["O", 0.4218, 0.764, 0.0442], ["Si", 0.452, 0.3113, 0.5587], ["O", 0.1782, 0.2488, 0.9914], ["O", 0.9285, 0.9424, 0.9573], ["O", 0.0787, 0.681, 0.7185], ["O", 0.9331, 0.0052, 0.7387], ["Si", 0.0933, 0.1538, 0.2263], ["Si", 0.0066, 0.1161, 0.4762], ["Si", 0.529, 0.5056, 0.4066], ["O", 0.6399, 0.1709, 0.4716], ["Si", 0.9598, 0.6412, 0.7831], ["O", 0.6052, 0.4494, 0.3049], ["Si", 0.8005, 0.952, 0.0089], ["Si", 0.7405, 0.5959, 0.6714], ["Si", 0.0982, 0.4053, 0.2535], ["O", 0.8733, 0.6349, 0.077], ["O", 0.3186, 0.669, 0.2195], ["O", 0.6949, 0.6333, 0.952], ["O", 0.1414, 0.2777, 0.2537], ["O", 0.9197, 0.4306, 0.575], ["O", 0.3479, 0.3835, 0.9553], ["Sc", 0.9397, 0.4502, 0.9971], ["O", 0.5148, 0.955, 0.9908], ["O", 0.1942, 0.8654, 0.5213], ["O", 0.364, 0.0708, 0.6526], ["Si", 0.6461, 0.8314, 0.6703], ["O", 0.7186, 0.3035, 0.2007], ["Si", 0.7898, 0.4073, 0.5413], ["O", 0.1344, 0.7709, 0.0324], ["O", 0.2967, 0.9117, 0.9507], ["Sc", 0.8048, 0.1987, 0.0682], ["O", 0.5924, 0.8652, 0.7946], ["O", 0.11, 0.8965, 0.8366], ["O", 0.5835, 0.6288, 0.4192], ["Si", 0.5887, 0.2525, 0.1546], ["Si", 0.5156, 0.8822, 0.4462], ["Si", 0.458, 0.428, 0.0216], ["Sc", 0.2553, 0.0177, 0.5277], ["O", 0.7091, 0.5083, 0.7738], ["O", 0.3977, 0.5172, 0.3711], ["O", 0.0302, 0.4208, 0.3767], ["Si", 0.2147, 0.6609, 0.7271], ["O", 0.3688, 0.9457, 0.165], ["Si", 0.2884, 0.5798, 0.3255], ["Si", 0.8066, 0.7084, 0.9821], ["O", 0.0231, 0.1022, 0.3368], ["O", 0.2394, 0.5288, 0.7243], ["O", 0.5028, 0.0123, 0.4172], ["O", 0.7215, 0.0008, 0.9068], ["O", 0.9871, 0.6669, 0.2605], ["O", 0.5601, 0.8731, 0.575], ["Si", 0.6668, 0.1959, 0.6043], ["Si", 0.687, 0.503, 0.9119], ["O", 0.0318, 0.4329, 0.1395], ["O", 0.7786, 0.3638, 0.4107], ["O", 0.1368, 0.3912, 0.5755], ["O", 0.0062, 0.1625, 0.1178], ["O", 0.9411, 0.2773, 0.9619], ["Si", 0.5907, 0.9741, 0.875], ["O", 0.6401, 0.1931, 0.0438], ["Si", 0.5259, 0.1421, 0.3971], ["O", 0.5481, 0.6788, 0.2045], ["Si", 0.2242, 0.4049, 0.6782], ["O", 0.7736, 0.4298, 0.9823], ["O", 0.7596, 0.6968, 0.2742], ["Si", 0.8366, 0.0078, 0.6429], ["O", 0.8961, 0.04, 0.5196], ["O", 0.7275, 0.5239, 0.5548], ["O", 0.4301, 0.2241, 0.4563], ["O", 0.9756, 0.2442, 0.4999], ["O", 0.2508, 0.7246, 0.8427], ["Si", 0.3985, 0.8964, 0.0395], ["O", 0.1911, 0.0755, 0.1752], ["O", 0.1937, 0.331, 0.7914], ["Si", 0.4335, 0.6651, 0.1334], ["O", 0.2063, 0.4919, 0.266], ["Si", 0.2576, 0.9803, 0.2462], ["O", 0.397, 0.8115, 0.4404], ["O", 0.5262, 0.2302, 0.6565], ["O", 0.3624, 0.2013, 0.8405], ["O", 0.5428, 0.1775, 0.2638], ["O", 0.5596, 0.4508, 0.9287], ["Si", 0.6275, 0.7097, 0.3115], ["Si", 0.2725, 0.2891, 0.8944], ["Si", 0.2751, 0.7651, 0.4992], ["Si", 0.0215, 0.3701, 0.5053], ["O", 0.0594, 0.1036, 0.8896], ["Sc", 0.1312, 0.737, 0.1959], ["O", 0.734, 0.0994, 0.6658], ["O", 0.3434, 0.3529, 0.6279], ["O", 0.8244, 0.4979, 0.239], ["O", 0.5375, 0.075, 0.8039], ["O", 0.7998, 0.0428, 0.108], ["O", 0.7626, 0.8235, 0.0375], ["Si", 0.8655, 0.6275, 0.2194], ["Si", 0.0086, 0.9841, 0.8508], ["O", 0.4949, 0.3423, 0.1221], ["O", 0.8712, 0.6357, 0.6791], ["Si", 0.0496, 0.1985, 0.9853], ["O", 0.2966, 0.7063, 0.6218], ["O", 0.98, 0.5306, 0.8563]]}, "run_times": ["r²SCAN and HSE06 on the channel's crystal in our DFT code (8 atoms): 8 s on 16 vCPUs (Intel Xeon).", "melt, quench and vibrations of the glass with PET-MAD, 6 runs (115 atoms): 929 to 3,135 s each on 4 vCPUs (AMD EPYC, Intel Xeon).", "r²SCAN relaxation of the glass in our DFT code, 6 runs (115 atoms): 183 to 496 s each on 16 vCPUs (AMD EPYC, Intel Xeon).", "levels of the glass in our DFT code, once with HSE06 and twice with dielectric-dependent PBE0, 6 runs (115 atoms): 244 to 432 s each on 16 vCPUs (AMD EPYC, Intel Xeon).", "melt and quench of the insulator on the channel with PET-MAD, 10 runs (289 atoms): 1,184 to 4,136 s each on 16 vCPUs (AMD EPYC, Intel Xeon).", "r²SCAN relaxation of the stack in our DFT code, 10 runs (385 atoms): 173 to 745 s each on 16 vCPUs (AMD EPYC, Intel Xeon)."]}